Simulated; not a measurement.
{"formula": "Sr2CaAg4Zn3", "space_group": "P-4m2", "property": "Bader charges", "method": {"name": "r²SCAN, with Bader's analysis of the density", "program": "our DFT code", "known_error": "In our tests on over 100 crystals, our DFT code's and VASP's mean charges of an element differed by 0.01 e in the median, and by about 0.3 e at most, in perchlorates, where our DFT code's match a calculation with all the electrons."}, "notes": ["Sites are numbered by element in the order of the structure's list, and are given only where an element's atoms differ by 0.05 e or more.", "A Bader charge is not an oxidation state: in a salt it's usually smaller, and in an alloy it also counts how the atoms share the space.", "Our own script averages the atoms' charges, and gives any maximum of the density on a bond between two like atoms of a non-metal or metalloid to those atoms.", "Electrons between the atoms, as in an electride, count as an atom's unless the density has a maximum there."], "structure": {"cell": {"a": 4.46, "c": 11.952}, "sites": [["Sr", "2g", 0, 0.5, 0.276], ["Ca", "1a", 0, 0, 0], ["Ag", "1c", 0.5, 0.5, 0.5], ["Ag", "1d", 0, 0, 0.5], ["Ag", "2g", 0, 0.5, 0.8376], ["Zn", "1b", 0.5, 0.5, 0], ["Zn", "2g", 0, 0.5, 0.6191]], "relaxed_in": "r²SCAN", "starting_structure": "a calculated one from the Alexandria database"}, "values": {"mean_charges_e": {"Sr": 1.39, "Ca": 1.31, "Ag": -0.82, "Zn": -0.27}, "charges_of_unlike_sites_e": {"Ag1": -0.54, "Ag2": -0.53, "Ag3": -1.11, "Zn1": -0.54, "Zn2": -0.13}, "mean_basin_volumes_Å3": {"Sr": 20.9, "Ca": 15.1, "Ag": 28.5, "Zn": 22.2}}, "ground_state": {"method": "r²SCAN", "program": "our DFT code", "energy_above_hull_meV_per_atom": 77, "magnetic_order": "none"}, "run_times": {"this_property": ["Our DFT code, r²SCAN single point with Bader charges (10 atoms, 384 k-points): 54 s on 4 vCPUs (AMD EPYC)."]}}